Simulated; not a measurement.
{"formula": "ZnS", "space_group": "F-43m", "property": "a dopant's or impurity's charge states, levels and formation energy", "of": {"defect": "interstitial Ta"}, "series": ["Guests between the atoms in ZnS (F-43m)", "Ta between the atoms in different crystals"], "results": {"r²SCAN": {"method": {"name": "r²SCAN supercell at one k-point, searched from several starting structures in PBEsol, with more supplied afterwards, corrected for its size, and set against HSE06's band edges, with the energies of the states that are stable or nearly so from a larger supercell of 128 atoms", "program": "VASP 6.6.1 for the supercells and the alignment of the band edges, and our DFT code for the host's permittivities, gap in HSE06 and competing phases, with our own scripts for the search, the relaxations and the size correction", "known_error": "As it's run here, against 10 measured levels of interstitials (all in Si or Ge), this method was 0.08 eV off on average, or 7% of the gap (18% at worst), where guessing mid-gap is 27% off. Any that it didn't find in the gap (2) count as at its edge. That passed our mark. As it's run here, against 33 measured levels of 4d and 5d metals on a site (21 in Si or Ge), this method was 0.18 eV off on average, or 14% of the gap (35% at worst), and mostly too high, where guessing mid-gap is 26% off. Any that it didn't find in the gap (5) count as at its edge. That passed our mark. The tests of the method as it's run here weren't blind: the calculation, and our rules for which values count, were refined after results on those cases had been seen, though nothing was fitted to them. Formation energies were checked only for 8 interstitial 3d metals in Si, and were 0.43 eV (16%) from measured ones on average, and mostly too low.", "formation_energies": "They are VASP's, all lowered by 0.08 eV, which is our DFT code's difference from it on single points at a charge of +2, each with its own elements. That is because VASP's PAW files here are lighter."}, "values": {"host_band_gap_in_HSE06_eV": 3.38, "stable_charges": [5, 4, 3, 2, 1, -1], "further_charges_may_be_stable": true, "transition_levels": [{"charges": "+5/+4", "above_valence_band_eV": 0.02, "below_conduction_band_eV": 3.36}, {"charges": "+4/+3", "above_valence_band_eV": 0.57, "below_conduction_band_eV": 2.81}, {"charges": "+3/+2", "above_valence_band_eV": 0.97, "below_conduction_band_eV": 2.41}, {"charges": "+2/+1", "above_valence_band_eV": 2.22, "below_conduction_band_eV": 1.16}, {"charges": "+1/-1", "above_valence_band_eV": 2.97, "below_conduction_band_eV": 0.4}], "formation_energy_with_fermi_level_at_valence_band_top_eV": {"+5": -0.51, "+4": -0.49, "+3": 0.09, "+2": 1.05, "+1": 3.27, "0": 6.29, "-1": 9.21}, "formation_energy_with_fermi_level_in_mid_gap_eV": 4.43, "growth_for_these_energies": {"favours_the_defect": "most", "chemical_potentials_from_elements_at_0_K_eV": {"Ta": -0.25}, "in_equilibrium_with": ["solid TaZn₂ from the Materials Project", "solid Ta₅S₈ (structure by analogy)"]}, "unpaired_electrons": {"+5": 0, "+4": 1, "+3": 2, "+2": 3, "+1": 2, "-1": 0}}, "bader_charges": {"method": "Bader's partition of r²SCAN's density in our DFT code, on VASP's structures and spins, in units of e. They are usually much smaller than formal charges.", "by_the_cell's_charge": {"+5": {"guest": 2.17, "nearest_neighbours": [{"element": "S", "count": 4, "mean_charge": -0.89, "in_the_perfect_crystal": -0.97}]}, "+4": {"guest": 1.96, "nearest_neighbours": [{"element": "S", "count": 4, "mean_charge": -0.95, "in_the_perfect_crystal": -0.97}]}, "+3": {"guest": 1.71, "nearest_neighbours": [{"element": "Zn", "count": 1, "mean_charge": 0.89, "in_the_perfect_crystal": 0.97}, {"element": "S", "count": 4, "mean_charge": -0.99, "in_the_perfect_crystal": -0.97}]}, "+2": {"guest": 1.36, "nearest_neighbours": [{"element": "Zn", "count": 4, "mean_charge": 0.9, "in_the_perfect_crystal": 0.97}, {"element": "S", "count": 6, "mean_charge": -1.0, "in_the_perfect_crystal": -0.97}]}, "+1": {"guest": 1.21, "nearest_neighbours": [{"element": "Zn", "count": 4, "mean_charge": 0.84, "in_the_perfect_crystal": 0.97}, {"element": "S", "count": 6, "mean_charge": -1.01, "in_the_perfect_crystal": -0.97}]}, "−1": {"guest": 1.1, "nearest_neighbours": [{"element": "Zn", "count": 4, "mean_charge": 0.63, "in_the_perfect_crystal": 0.97}, {"element": "S", "count": 4, "mean_charge": -1.05, "in_the_perfect_crystal": -0.97}]}}}, "second_code": {"method": "Our DFT code repeated the stable states in r²SCAN as single points on VASP's structures and spins, with its own PAW files and its own energies of the elements. It then searched each for a lower electronic state, with the spin free and the atoms held. The structures, the band edges, any change in a larger supercell and any hydrogen-like estimate are taken from the first calculation, so those aren't checked.", "levels_above_valence_band": {"(+5/+4)": {"VASP_eV": 0.02, "dft_eV": 0.04, "difference_as_percent_of_the_gap": 0.5}, "(+4/+3)": {"VASP_eV": 0.57, "dft_eV": 0.58, "difference_as_percent_of_the_gap": 0.3}, "(+3/+2)": {"VASP_eV": 0.97, "dft_eV": 0.94, "difference_as_percent_of_the_gap": -0.9}, "(+2/+1)": {"VASP_eV": 2.22, "dft_eV": 2.25, "difference_as_percent_of_the_gap": 0.8}, "(+1/−1)": {"VASP_eV": 2.97, "dft_eV": 2.99, "difference_as_percent_of_the_gap": 0.6}}, "formation_energy_from_the_elements_in_mid_gap": {"VASP_eV": 4.26, "dft_eV": 4.18, "difference_as_percent": -2.0}, "search_by_charge": {"+5": "It found no state more than 0.05 eV lower.", "+4": "It found no state more than 0.05 eV lower.", "+3": "It found no state more than 0.05 eV lower.", "+2": "It found no state more than 0.05 eV lower.", "+1": "It found no state more than 0.05 eV lower.", "−1": "It found no state more than 0.05 eV lower."}}, "g0w0": {"method": "Our DFT code ran G₀W₀ from r²SCAN, without spin–orbit coupling, on the host's own cell, with a k-mesh of 4×4×4, and on the defect's closed shells, with the supercell's 54 sites and one k-point. A closed shell's quasiparticle gives the level with the atoms held, and our own code corrects that for the cell's size, taking its charge as a point. VASP's energy of the relaxation that follows is added where an electron leaves, and subtracted where one arrives. A level that takes several electrons at once is the mean of its steps. These levels weren't converged in the cell's size or checked against measurements, and a d or f level can depend strongly on the functional from which G₀W₀ starts.", "host's_gap_eV": 3.76, "levels": {"(+5/+4)": {"r²SCAN's_level_as_percent_of_HSE06's_gap": 1, "G₀W₀'s_level_above_its_valence_band_eV": 0.28, "as_percent_of_its_gap": 7, "steps": [{"from_charge": 5, "to_charge": 4, "G₀W₀'s_level_with_the_atoms_held_eV": 0.43, "r²SCAN's_relaxation_energy_eV": 0.3, "change_in_a_larger_supercell_eV": 0.14}]}}}}, "HSE06": {"method": {"name": "HSE06 supercell at one k-point, with the atoms relaxed from where r²SCAN left them after a search in PBEsol, and from the structures that were supplied afterwards, and corrected for its size, with r²SCAN's changes of energy in a larger supercell of 128 atoms", "program": "Our DFT code, after the semilocal runs in VASP 6.6.1, with our own scripts for the search, the relaxations and the size correction", "known_error": "As it's run here, against 9 measured levels of interstitials (all in Si or Ge), this method was 0.13 eV off on average, or 12% of the gap (28% at worst), where guessing mid-gap is 26% off. Any that it didn't find in the gap (2) count as at its edge. That missed our pass mark, since it lacked over a fifth of the levels. It gave no value for 1 more. As it's run here, against 33 measured levels of 4d and 5d metals on a site (21 in Si or Ge), this method was 0.12 eV off on average, or 10% of the gap (32% at worst), and mostly too high, where guessing mid-gap is 26% off. Any that it didn't find in the gap (6) count as at its edge. That passed our mark. The tests of the method as it's run here weren't blind: the calculation, and our rules for which values count, were refined after results on those cases had been seen, though nothing was fitted to them."}, "values": {"host_band_gap_eV": 3.38, "stable_charges": [4, 3, 2, 1, -1], "further_charges_may_be_stable": true, "transition_levels": [{"charges": "+4/+3", "above_valence_band_eV": 0.54, "below_conduction_band_eV": 2.83}, {"charges": "+3/+2", "above_valence_band_eV": 0.77, "below_conduction_band_eV": 2.6}, {"charges": "+2/+1", "above_valence_band_eV": 2.35, "below_conduction_band_eV": 1.03}, {"charges": "+1/-1", "above_valence_band_eV": 3.14, "below_conduction_band_eV": 0.24}], "capture_of_a_carrier": {"charge_before": 1, "captures": "hole", "zero_phonon_line_eV": 2.35, "relaxation_energy_eV": 0.59, "mean_phonon_energy_meV": 26, "huang_rhys_factor": 23.0, "classical_barrier_to_nonradiative_capture_eV": 1.3, "emission_peak_if_radiative_eV": 1.76, "emission_width_at_300_K_eV": 0.43}}}, "DD-RSH-CAM": {"method": {"name": "DD-RSH-CAM supercell at one k-point, with the atoms relaxed from where r²SCAN left them after a search in PBEsol, and from the structures that were supplied afterwards, and corrected for its size, with r²SCAN's changes of energy in a larger supercell of 128 atoms", "program": "Our DFT code, after the semilocal runs in VASP 6.6.1, with our own scripts for the search, the relaxations and the size correction", "known_error": "As it's run here, against 9 measured levels of interstitials (all in Si or Ge), this method was 0.23 eV off on average, or 20% of the gap (54% at worst), and mostly too high, where guessing mid-gap is 26% off. Any that it didn't find in the gap (2) count as at its edge. That missed our pass mark, since it lacked over a fifth of the levels. It gave no value for 1 more. As it's run here, against 31 measured levels of 4d and 5d metals on a site (21 in Si or Ge), this method was 0.17 eV off on average, or 13% of the gap (32% at worst), and mostly too high, where guessing mid-gap is 25% off. Any that it didn't find in the gap (6) count as at its edge. That passed our mark. It gave no value for 2 more. The tests of the method as it's run here weren't blind: the calculation, and our rules for which values count, were refined after results on those cases had been seen, though nothing was fitted to them."}, "values": {"host_band_gap_eV": 4.09, "stable_charges": [5, 4, 3, 2, 1, -1], "further_charges_may_be_stable": true, "transition_levels": [{"charges": "+5/+4", "above_valence_band_eV": 0.2, "below_conduction_band_eV": 3.9}, {"charges": "+4/+3", "above_valence_band_eV": 0.79, "below_conduction_band_eV": 3.31}, {"charges": "+3/+2", "above_valence_band_eV": 1.17, "below_conduction_band_eV": 2.92}, {"charges": "+2/+1", "above_valence_band_eV": 2.91, "below_conduction_band_eV": 1.18}, {"charges": "+1/-1", "above_valence_band_eV": 3.77, "below_conduction_band_eV": 0.32}], "capture_of_a_carrier": {"charge_before": 1, "captures": "hole", "zero_phonon_line_eV": 2.91, "relaxation_energy_eV": 0.53, "mean_phonon_energy_meV": 27, "huang_rhys_factor": 19.3, "classical_barrier_to_nonradiative_capture_eV": 2.67, "emission_peak_if_radiative_eV": 2.38, "emission_width_at_300_K_eV": 0.41}}}}, "formation_energy_from_the_elements_in_mid_gap": {"about": "The guest comes from its element at 0 K, and any atom that it replaces returns to its own, so no compound limits their chemical potentials. The Fermi level is in the middle of HSE06's gap, and each method has its own lowest charge there. The elements have r²SCAN's structures and magnetic orders in each method, but for weak moments and moves worth under 0.05 eV, and any change that r²SCAN found in a larger supercell is added in each. Unless it's noted otherwise, the r²SCAN and rev-vdW-DF2 values are VASP's, shifted by our DFT code's difference from it on single points in r²SCAN. The HSE06 value comes from the same code and supercells as its levels, with no dispersion forces. The rev-vdW-DF2 value comes from single points in VASP on r²SCAN's structures and spins, at each charge within 0.5 eV of the lowest in r²SCAN. HSE06's and rev-vdW-DF2's formation energies haven't been checked against measurements. HSE06's value rests on elemental Ta, and a hybrid is poorly suited to a metal with partly filled d bands.", "r²SCAN": {"program": "VASP, shifted towards our DFT code", "charge": 2, "energy_eV": 4.18}, "HSE06": {"program": "our DFT code", "charge": 2, "energy_eV": 4.12, "by_charge_with_fermi_level_at_valence_band_top_eV": {"+4": -0.57, "+3": -0.03, "+2": 0.74, "+1": 3.09, "−1": 9.36}}, "rev-vdW-DF2": {"program": "VASP, shifted towards our DFT code", "charge": 2, "energy_eV": 4.45}, "agreement": {"on_the_sign": "they agree", "spread_eV": 0.33, "spread_as_percent_of_the_mean_size": 8}}, "explaining_quantities": {"about": "These are for the first supercell, and the charges that came out stable, except those whose energy is only an estimate. Each functional relaxes from the last one's structure, and stops once it's predicted to gain under 8 meV more (16 in r²SCAN, after its first step), so distances may be a few hundredths of an Å off its own minimum, or still the last one's. One k-point can split bonds that should be equal, by as much as 6% for a soft centre in a narrow gap, and so a splitting of that size doesn't show a real distortion. A guest's move off its site may be false too. Orbitals are Kohn–Sham ones at the supercell's one k-point, which misses the band edges, and count from that functional's own valence-band top with no correction for the cell's charge, so they aren't transition levels. The nearest atoms needn't all be bonded.", "host_band_edges_on_r²SCAN's_structure_with_the_mean_potentials_aligned": {"r²SCAN": {"valence_band_top_eV": 0.0, "conduction_band_bottom_eV": 2.7}, "HSE06": {"valence_band_top_eV": -0.45, "conduction_band_bottom_eV": 2.92}}, "host_static_permittivity_in_r²SCAN_principal_values": [8.5, 8.5, 8.5], "r²SCAN": {"moments_and_shares": "within VASP's atomic spheres", "by_charge": {"+5": {"nearest_atoms_Å": {"S": [2.29, 2.29, 2.3, 2.32]}, "largest_move_of_a_host_atom_Å": 2.8, "the_cell's_moment_μB": 0, "highest_filled_orbital": {"eV": -0.23, "percent_on_the_guest": 1}, "lowest_empty_orbital": {"eV": 1.22, "percent_on_the_guest": 69}}, "+4": {"no_atom_moved_in_this_functional": true, "nearest_atoms_Å": {"S": [2.32, 2.33, 2.37, 2.38], "Zn": [2.84]}, "largest_move_of_a_host_atom_Å": 2.72, "the_cell's_moment_μB": 1, "moment_on_the_guest_μB": 0.57, "highest_filled_orbital": {"eV": 0.76, "percent_on_the_guest": 62}, "lowest_empty_orbital": {"eV": 1.49, "percent_on_the_guest": 74}}, "+3": {"no_atom_moved_in_this_functional": true, "nearest_atoms_Å": {"S": [2.36, 2.36, 2.43, 2.43], "Zn": [2.81]}, "largest_move_of_a_host_atom_Å": 2.75, "the_cell's_moment_μB": 2, "moment_on_the_guest_μB": 1.15, "highest_filled_orbital": {"eV": 1.22, "percent_on_the_guest": 74}, "lowest_empty_orbital": {"eV": 2.15, "percent_on_the_guest": 45}}, "+2": {"nearest_atoms_Å": {"Zn": [2.64, 2.64, 2.65, 2.65], "S": [2.67, 2.67, 2.67, 2.67, 2.67, 2.67]}, "largest_move_of_a_host_atom_Å": 0.31, "the_cell's_moment_μB": 3, "moment_on_the_guest_μB": 1.66, "highest_filled_orbital": {"eV": 1.11, "percent_on_the_guest": 64}, "lowest_empty_orbital": {"eV": 2.62, "percent_on_the_guest": 58}}, "+1": {"nearest_atoms_Å": {"Zn": [2.45, 2.69, 2.7, 2.73], "S": [2.66, 2.67, 2.67, 2.74, 2.74, 2.76]}, "largest_move_of_a_host_atom_Å": 0.33, "the_cell's_moment_μB": 2, "moment_on_the_guest_μB": 1.15, "highest_filled_orbital": {"eV": 2.07, "percent_on_the_guest": 48}, "lowest_empty_orbital": {"eV": 3.02, "percent_on_the_guest": 57}}, "-1": {"nearest_atoms_Å": {"S": [2.42, 2.43, 2.48, 2.87], "Zn": [2.57, 2.6, 2.6, 2.63]}, "largest_move_of_a_host_atom_Å": 1.5, "the_cell's_moment_μB": 0, "highest_filled_orbital": {"eV": 2.0, "percent_on_the_guest": 47}, "lowest_empty_orbital": {"eV": 3.24, "percent_on_the_guest": 66}}}}, "HSE06": {"moments_and_shares": "Hirshfeld's and Voronoi's, in our DFT code", "by_charge": {"+4": {"nearest_atoms_Å": {"S": [2.31, 2.32, 2.37, 2.37]}, "largest_move_of_a_host_atom_Å": 2.74, "the_cell's_moment_μB": 1, "moment_on_the_guest_μB": 0.66, "highest_filled_orbital": {"eV": 0.81, "percent_on_the_guest": 50}, "lowest_empty_orbital": {"eV": 2.25, "percent_on_the_guest": 55}}, "+3": {"nearest_atoms_Å": {"S": [2.36, 2.36, 2.42, 2.42], "Zn": [2.84]}, "largest_move_of_a_host_atom_Å": 2.76, "the_cell's_moment_μB": 2, "moment_on_the_guest_μB": 1.33, "highest_filled_orbital": {"eV": 1.3, "percent_on_the_guest": 57}, "lowest_empty_orbital": {"eV": 2.97, "percent_on_the_guest": 30}}, "+2": {"nearest_atoms_Å": {"S": [2.64, 2.64, 2.64, 2.64, 2.64, 2.64], "Zn": [2.65, 2.65, 2.66, 2.66]}, "largest_move_of_a_host_atom_Å": 0.32, "the_cell's_moment_μB": 3, "moment_on_the_guest_μB": 1.85, "highest_filled_orbital": {"eV": 1.27, "percent_on_the_guest": 51}, "lowest_empty_orbital": {"eV": 3.47, "percent_on_the_guest": 39}}, "+1": {"nearest_atoms_Å": {"Zn": [2.47, 2.7, 2.71, 2.73], "S": [2.64, 2.64, 2.64, 2.7, 2.71, 2.72]}, "largest_move_of_a_host_atom_Å": 0.34, "the_cell's_moment_μB": 2, "moment_on_the_guest_μB": 1.3, "highest_filled_orbital": {"eV": 2.36, "percent_on_the_guest": 38}, "lowest_empty_orbital": {"eV": 3.87, "percent_on_the_guest": 36}}, "-1": {"nearest_atoms_Å": {"S": [2.4, 2.42, 2.47, 2.85], "Zn": [2.58, 2.6, 2.61, 2.64]}, "largest_move_of_a_host_atom_Å": 1.49, "the_cell's_moment_μB": 0, "highest_filled_orbital": {"eV": 2.22, "percent_on_the_guest": 36}, "lowest_empty_orbital": {"eV": 4.02, "percent_on_the_guest": 38}}}}, "DD-RSH-CAM": {"moments_and_shares": "Hirshfeld's and Voronoi's, in our DFT code", "by_charge": {"+5": {"nearest_atoms_Å": {"S": [2.27, 2.28, 2.29, 2.31]}, "largest_move_of_a_host_atom_Å": 2.81, "the_cell's_moment_μB": 0, "highest_filled_orbital": {"eV": -0.29, "percent_on_the_guest": 0}, "lowest_empty_orbital": {"eV": 2.49, "percent_on_the_guest": 50}}, "+4": {"nearest_atoms_Å": {"S": [2.31, 2.32, 2.37, 2.37]}, "largest_move_of_a_host_atom_Å": 2.75, "the_cell's_moment_μB": 1, "moment_on_the_guest_μB": 0.7, "highest_filled_orbital": {"eV": 0.74, "percent_on_the_guest": 52}, "lowest_empty_orbital": {"eV": 2.88, "percent_on_the_guest": 55}}, "+3": {"nearest_atoms_Å": {"S": [2.36, 2.37, 2.42, 2.43], "Zn": [2.88]}, "largest_move_of_a_host_atom_Å": 2.76, "the_cell's_moment_μB": 2, "moment_on_the_guest_μB": 1.4, "highest_filled_orbital": {"eV": 1.28, "percent_on_the_guest": 58}, "lowest_empty_orbital": {"eV": 3.83, "percent_on_the_guest": 32}}, "+2": {"nearest_atoms_Å": {"S": [2.63, 2.63, 2.63, 2.63, 2.63, 2.63], "Zn": [2.66, 2.66, 2.66, 2.67]}, "largest_move_of_a_host_atom_Å": 0.33, "the_cell's_moment_μB": 3, "moment_on_the_guest_μB": 1.9, "highest_filled_orbital": {"eV": 1.29, "percent_on_the_guest": 52}, "lowest_empty_orbital": {"eV": 4.25, "percent_on_the_guest": 38}}, "+1": {"nearest_atoms_Å": {"Zn": [2.49, 2.7, 2.7, 2.72], "S": [2.64, 2.64, 2.64, 2.67, 2.68, 2.69]}, "largest_move_of_a_host_atom_Å": 0.35, "the_cell's_moment_μB": 2, "moment_on_the_guest_μB": 1.32, "highest_filled_orbital": {"eV": 2.71, "percent_on_the_guest": 40}, "lowest_empty_orbital": {"eV": 4.64, "percent_on_the_guest": 34}}, "-1": {"nearest_atoms_Å": {"S": [2.38, 2.4, 2.46, 2.82], "Zn": [2.59, 2.62, 2.63, 2.69]}, "largest_move_of_a_host_atom_Å": 1.48, "the_cell's_moment_μB": 0, "highest_filled_orbital": {"eV": 2.53, "percent_on_the_guest": 38}, "lowest_empty_orbital": {"eV": 4.75, "percent_on_the_guest": 34}}}}}, "structure": {"host": {"relaxed_in": "r²SCAN", "relaxed_by": "our DFT code", "cell": {"a": 5.39}, "sites": [["Zn", "4a", 0, 0, 0], ["S", "4c", 0.25, 0.25, 0.25]], "starting_structure": "a measured one from the Crystallography Open Database"}, "defect_in_r²SCAN": {"supercell_vectors_Å": [[-8.085, 0.0, 8.085], [0.0, 8.085, 8.085], [-8.085, 8.085, 0.0]], "the_16_nearest_atoms_from_the_guest_by_charge_Å": {"+5": [["S", 1.31, 1.41, 1.23], ["S", -1.27, 1.33, -1.36], ["S", -1.41, -1.29, 1.27], ["S", 1.31, -1.24, -1.46], ["Zn", -0.03, 0.07, -2.94], ["Zn", 0.06, -2.68, 2.66], ["Zn", 2.73, -0.02, 2.66], ["Zn", -2.8, 0.19, 2.67], ["Zn", -0.14, 2.84, 2.67], ["Zn", -2.82, -2.72, -0.19], ["Zn", 2.83, -2.78, 0.01], ["Zn", 2.76, 2.86, -0.2], ["Zn", -2.91, 2.95, 0.04], ["Zn", -0.19, -2.91, -2.98], ["Zn", 2.96, 0.26, -2.99], ["Zn", -3.02, -0.12, -3.0]], "+4": [["S", 1.36, 1.42, 1.22], ["S", -1.42, -1.36, 1.24], ["S", -1.34, 1.38, -1.38], ["S", 1.37, -1.33, -1.41], ["Zn", -0.01, 0.03, -2.84], ["Zn", 0.05, -2.71, 2.65], ["Zn", 2.73, -0.03, 2.65], ["Zn", -2.77, 0.12, 2.66], ["Zn", -0.09, 2.79, 2.66], ["Zn", -2.79, -2.74, -0.18], ["Zn", 2.76, 2.81, -0.18], ["Zn", 2.81, -2.78, -0.01], ["Zn", -2.82, 2.85, -0.01], ["Zn", -0.11, -2.9, -2.91], ["Zn", 2.93, 0.14, -2.9], ["Zn", -2.95, -0.06, -2.9]], "+3": [["S", -1.39, -1.36, 1.34], ["S", 1.37, 1.4, 1.32], ["S", 1.4, -1.38, -1.42], ["S", -1.38, 1.41, -1.42], ["Zn", 0.0, 0.02, -2.81], ["Zn", 0.04, -2.69, 2.69], ["Zn", 2.72, -0.01, 2.69], ["Zn", -2.72, 0.07, 2.68], ["Zn", -0.04, 2.75, 2.68], ["Zn", -2.75, -2.71, -0.08], ["Zn", 2.74, 2.77, -0.08], ["Zn", 2.8, -2.77, 0.03], ["Zn", -2.79, 2.83, 0.03], ["Zn", -0.03, -2.88, -2.8], ["Zn", 2.9, 0.06, -2.79], ["Zn", -2.9, 0.0, -2.8]], "+2": [["Zn", 1.52, 1.54, 1.51], ["Zn", -1.53, 1.54, -1.5], ["Zn", -1.53, -1.51, 1.54], ["Zn", 1.53, -1.51, -1.54], ["S", 0.01, -0.01, -2.67], ["S", 0.0, -2.67, 0.0], ["S", 0.0, 2.67, 0.0], ["S", -2.67, -0.01, 0.02], ["S", -0.01, 0.0, 2.67], ["S", 2.67, -0.01, -0.02], ["Zn", 1.36, -1.38, 4.05], ["Zn", 1.37, -4.05, 1.37], ["Zn", 4.05, -1.38, 1.37], ["Zn", -4.05, -1.38, -1.36], ["Zn", -1.37, -1.38, -4.05], ["Zn", -1.38, -4.05, -1.37]], "+1": [["Zn", -1.43, -1.4, 1.41], ["S", 0.24, -2.64, -0.26], ["S", 0.2, 0.25, 2.65], ["S", -2.66, 0.23, -0.2], ["Zn", -1.42, 1.63, -1.61], ["Zn", 1.61, 1.64, 1.41], ["Zn", 1.64, -1.43, -1.65], ["S", 2.73, 0.08, -0.1], ["S", 0.09, 0.07, -2.74], ["S", 0.09, 2.75, -0.09], ["Zn", 1.47, -1.23, 3.93], ["Zn", 1.48, -3.94, 1.23], ["Zn", -1.25, -3.94, -1.49], ["Zn", -3.95, -1.24, -1.48], ["Zn", -1.26, 1.51, 3.96], ["Zn", -3.96, 1.51, 1.26]], "-1": [["S", 2.03, -0.85, 1.0], ["S", -0.99, -0.9, -2.03], ["S", -1.02, 2.02, 1.01], ["Zn", 0.16, -2.56, -0.2], ["Zn", 0.14, 0.21, 2.58], ["Zn", -2.59, 0.22, -0.13], ["Zn", -1.54, -1.49, 1.52], ["S", 1.61, 1.72, -1.65], ["Zn", 3.21, 0.46, -0.4], ["Zn", 0.3, 3.26, -0.33], ["Zn", 0.35, 0.44, -3.25], ["S", -1.17, -3.84, 1.12], ["S", -1.2, -1.1, 3.89], ["S", -3.92, -1.11, 1.18], ["S", 1.6, -3.71, -1.62], ["S", 1.58, 1.64, 3.75]]}}}, "notes": {"on all the methods": ["Charges from +5 to −1 were calculated, in a supercell of 54 atoms whose images lie 11.4 Å apart. There, at one mean-value k-point, away from Γ, VASP relaxed 211 defect structures with PBEsol, and then, with r²SCAN, the best at each charge that the defect held. A relaxation stops, often at its first step in the second functional, once it is predicted to gain under 4 meV more in the first or 8 meV in the second (16 after its first step), and that gain is counted. One that runs out of steps may have up to 50 meV left. The size correction (after Kumagai and Oba) uses a static permittivity of 8.5. Of the structures in PBEsol, 160 began from random places, at charges of +5, +4, +3, +2, +1, 0 and −1. An earlier best structure at each such charge was also relaxed further in PBEsol, towards a tolerance of 0.2 meV. Where PBEsol left other forms near the best there, the lowest few were relaxed in r²SCAN too. Last, ten in PBEsol began from the best structure of a nearby charge. That stage, with its finds carried to nearby charges, lowered the first supercell's own state by 0.12 eV at 0 and 0.89 eV at −1. Since the first supercell's size can decide between close structures, one more of them, at a charge of +4, was relaxed in r²SCAN in a larger one too. No clearly lower state came of that. After all that, three more structures were supplied, since other runs of ours suggested a lower state or a further stable charge. At +5, +4 and +3 there were three that we had reached by relaxations, at this charge or others, from a structure that a separate search of ours by DFT had found for the same defect in another supercell. Each was relaxed in r²SCAN in the first supercell and, if it was sound there, in the larger one, which decides. That lowered r²SCAN's own state by 0.49 eV at +5, 0.62 eV at +4 and 0.25 eV at +3. Each form that we had reached so was also tried in PBEsol at any nearby charge where it seemed promising, and only the best were supplied.", "But for what was supplied, only its likeliest places and some random ones were calculated, so a lower one may have been missed.", "A guest that takes a host atom's site, and leaves that atom between the others, can count as this defect too, but the search often misses such forms. The values aren't compared with those of the two as separate defects, which may cost less.", "Only the nearest neighbours are listed, so longer bonds may be left out.", "Every value leaves out spin–orbit coupling, which in r²SCAN narrows the host's gap by 0.02 eV (1%). It is strong in the 5d shell of Ta, so any level or spin that involves that shell is less sure.", "The host was relaxed with its symmetry kept. On a coarser k-mesh that both codes took, VASP's gap with the supercell's PAW files differs from our DFT code's in HSE06 by −0.023 eV (−0.7%), and in DD-RSH-CAM by −0.018 eV (−0.4%).", "DD-RSH-CAM's share of exact exchange comes from the electronic permittivity in r²SCAN, and wasn't made self-consistent. Fitted to the screening in the random-phase approximation on r²SCAN's bands, its inverse range is 1.30 Å⁻¹.", "The search can still miss a lower structure. In 91 settled defects of a random sample, twelve further random starting structures at each charge that they held lowered the least energy at some Fermi level by over 0.1 eV in 11, in r²SCAN's first supercell. The median of those falls was 0.4 eV (17% of the gap), and the largest 1.9 eV. Counting unstable charges too, 27 of 424 states fell by over 0.1 eV. This record's search had one more round than was tested there, and how often that still misses a structure wasn't measured.", "At a charge of 0, the search's last stage replaced its earlier state, for a gain of under 0.5 eV. That earlier state could still be the lower in a larger supercell or a hybrid.", "To scale any error here, 0.1 eV is 3% of this crystal's gap in HSE06. The tests and other runs of ours that the methods' notes cite mostly used earlier builds of the programs."], "on r²SCAN": ["Aligned by the mean electrostatic potential, HSE06's valence-band top lies 0.45 eV below r²SCAN's, and its conduction-band bottom 0.22 eV above r²SCAN's, whose gap is 2.70 eV with the supercell's settings. Unless it is said below, a deep level stays put while those edges move, so its depth changes by that edge's shift.", "With r²SCAN, VASP also relaxed the states that are stable or nearly so in a larger supercell, of 128 atoms whose images lie 15.2 Å apart, and corrected them likewise. That changed their energies by −0.16 eV at +5, −0.01 eV at +4, 0.00 eV at +3, −0.07 eV at +2, −0.15 eV at +1, −0.03 eV at 0 and −0.12 eV at −1. The results include those changes, while the structures and the relaxation that follows a capture are the first cell's. Any other charge takes the change of the nearest one that was repeated. Counting from the valence-band top, the first cell alone gave (+4/+3) at 0.56 eV; (+3/+2) at 1.04 eV; (+2/+1) at 2.29 eV; (+1/0) at 2.90 eV; (0/−1) at 3.02 eV. A still larger cell might move (+5/+4) by up to as much again, either way.", "The level (+1/−1) takes more than one electron at once, but there the charge 0 lies 0.04 eV higher, so near that a negative U isn't shown.", "At a charge of +3, with two unpaired electrons and 81% of the atoms' spin on one Ta, it has 4 S at 2.36 to 2.43 Å and 1 Zn at 2.81 Å, and one Zn atom has moved 2.8 Å away from it. At a charge of +2, with three unpaired electrons and 78% of the atoms' spin on one Ta, it has 4 Zn at 2.64 Å and 6 S at 2.67 Å. At a charge of +4, with one unpaired electron and 77% of the atoms' spin on one Ta, it has 4 S at 2.32 to 2.38 Å, and one Zn atom has moved 2.7 Å away from it. At a charge of +1, with two unpaired electrons and 79% of the atoms' spin on one Ta, it has 4 Zn at 2.45 to 2.73 Å and 6 S at 2.66 to 2.76 Å. At a charge of +5, it has 4 S at 2.29 to 2.32 Å, and one Zn atom has moved 2.8 Å away from it.", "From its element at 0 K, whatever else that would form, it costs 0.25 eV less.", "Of that relaxation, 0.14 eV is the correction for the cell's size, mostly for the ions' polarisation beyond it. The motion and its forces are only those within the cell. By the forces that set off that motion, the phonons' mean energy is 26 meV, and so the Huang–Rhys factor is 23. That makes the band 0.29 eV wide at half its height in the cold, and 0.43 eV at 300 K. The two states' parabolas cross 1.1 eV up, which is the classical barrier to capture without light. Any error in HSE06's gap passes into these energies. Stiff modes rule the phonons' mean energy, so the Huang–Rhys factor is a lower bound. This isn't the light of a transition within Ta's own d or f shells, which wasn't calculated. In our tests of an earlier version of this method in GaN, emission peaks were 0.15 to 0.9 eV too low, or 4 to 26% of its gap.", "Where Ta has a partly filled d or f shell, its levels are less sure, since r²SCAN misplaces such a shell. That near the valence-band top, and at so high a charge, (+5/+4) may not lie in the gap at all, given the error of the correction for the cell's size. At a charge of +5 the correction for the cell's size is 5.5 eV. It takes the charge as a point, and hasn't been tested here at so high a charge, so what rests on that state is less sure than usual. The study stops at a charge of −1, though the defect may have room for more electrons. So a level may be missing, and the formation energy too high where the Fermi level is high.", "With the Fermi level less than 0.12 eV above the valence-band top its energy is below zero, so it would form until it had pushed the Fermi level back.", "The size correction reaches 5.5 eV in the first supercell, so the energy at a charge of +5, +4 and +3 is less sure. The level (+5/+4) lies inside r²SCAN's own valence band, and would leave the gap if it moved with that edge to HSE06's. Its structure at a charge of −1 isn't described here, and may differ by bonds that are broken or made. HSE06 often makes so wide a gap too narrow, by a few tenths of an eV or, in the widest, by over 2 eV, so levels may lie further from one edge or both than is given, and one just inside the true gap may be missed. The edges' error also passes into the formation energies of charged states, and of those with a shallow or localised carrier.", "The chemical potentials rest on energies at 0 K in r²SCAN, by our DFT code, of the elements, the host and any competing phases, each relaxed within its symmetry and searched for lower magnetic states in small cells. Those phases were picked from lists of known and predicted crystals by earlier calculations and learned potentials' estimates, so one may have been missed. Unmeasured cells that seem to be only the host with a little of the guest weren't counted.", "The potentials depend on a compound of which our lists have no measured structure. If it isn't really so stable, the defect would usually cost less.", "At a charge of +5, +4 and +3 it has in effect taken one Zn's site in the first supercell, so the atom without a site is the host's."], "on HSE06": ["Our DFT code then relaxed the perfect cell and twelve of the defect's structures in HSE06, on the same lattice. The perfect cell's atoms hardly moved. The valence-band top is the perfect cell's highest level, moved by HSE06's step from its k-point to the true top, and the gap of 3.4 eV is HSE06's by our DFT code.", "At each structure's end our DFT code searched for a lower electronic state, with the net spin free. The atoms were held in that search, so it can miss a state that is lower only once they have moved. For the states that count it found none more than 0.03 eV lower.", "Last, this hybrid relaxed the defect straight from each supplied structure. At +5, +4 and +3 that gave the state that counts, whose gain on relaxing is from there.", "With r²SCAN, VASP also relaxed the states that are stable or nearly so in a larger supercell, of 128 atoms whose images lie 15.2 Å apart, and corrected them likewise. That changed their energies by −0.16 eV at +5, −0.01 eV at +4, 0.00 eV at +3, −0.07 eV at +2, −0.15 eV at +1, −0.03 eV at 0 and −0.12 eV at −1. HSE06 wasn't run in that cell, and its energies at those charges are given the same changes. A still larger cell might move a level by up to as much again, either way. Any other charge takes the change of the nearest one that was repeated.", "As the Fermi level rises through the gap, the defect's charge goes from +4 to +3, then +2, then +1, then −1. (+4/+3) lies 0.54 eV above the valence-band top and 2.83 eV below the conduction-band bottom. (+3/+2) lies 0.77 eV above the valence-band top and 2.60 eV below the conduction-band bottom. (+2/+1) lies 2.35 eV above the valence-band top and 1.03 eV below the conduction-band bottom. (+1/−1) lies 3.14 eV above the valence-band top and 0.24 eV below the conduction-band bottom. It takes more than one electron at once (negative U), and there the charge 0 lies 0.12 eV higher.", "At a charge of +3, with two unpaired electrons and 67% of the atoms' spin on one Ta, it has 4 S at 2.36 to 2.42 Å and 1 Zn at 2.84 Å, and one Zn atom has moved 2.8 Å away from it. At a charge of +4, with one unpaired electron and 66% of the atoms' spin on one Ta, it has 4 S at 2.31 to 2.37 Å, and one Zn atom has moved 2.7 Å away from it. At a charge of +2, with three unpaired electrons and 62% of the atoms' spin on one Ta, it has 6 S at 2.64 Å and 4 Zn at 2.65 Å. At a charge of +1, with two unpaired electrons and 64% of the atoms' spin on one Ta, it has 4 Zn at 2.47 to 2.73 Å and 6 S at 2.64 to 2.72 Å. At a charge of −1, it has 4 S at 2.40 to 2.85 Å and 4 Zn at 2.58 to 2.64 Å, and one Zn atom has moved 1.5 Å towards it.", "The defect's own relaxation in HSE06 gained 0.01 eV at +5, 0.01 eV at +4, 0.00 eV at +3, 0.03 eV at +2, 0.04 eV at +1, 0.02 eV at 0 and 0.03 eV at −1.", "At a charge of +1 the defect can capture a hole from the valence-band top, which frees 2.35 eV. The atoms then move, by 3.4 amu^½ Å in mass-weighted distance, and give 0.59 eV to phonons, so the emission peaks at 1.76 eV. Of that relaxation, 0.15 eV is the correction for the cell's size, mostly for the ions' polarisation beyond it. The motion and its forces are only those within the cell. By the forces that set off that motion, the phonons' mean energy is 26 meV, and so the Huang–Rhys factor is 23. That makes the band 0.29 eV wide at half its height in the cold, and 0.43 eV at 300 K. The two states' parabolas cross 1.3 eV up, which is the classical barrier to capture without light. Any error in HSE06's gap passes into these energies. Stiff modes rule the phonons' mean energy, so the Huang–Rhys factor is a lower bound. This isn't the light of a transition within Ta's own d or f shells, which wasn't calculated. This hybrid's light, as it's calculated here, wasn't checked against measurement.", "Where Ta has a partly filled d or f shell, its levels are less sure, since its starting structures and spins come mostly from semilocal functionals, and a hybrid too can misplace such a shell. The study stops at a charge of −1, though the defect may have room for more electrons. So a level may be missing where the Fermi level is high.", "The charge +3 is stable by only 0.11 eV, which is within this method's error, so it may not be stable at all. HSE06 often makes so wide a gap too narrow, by a few tenths of an eV or, in the widest, by over 2 eV, so levels may lie further from one edge or both than is given, and one just inside the true gap may be missed.", "At a charge of +4 and +3 it has in effect taken one Zn's site in the first supercell, so the atom without a site is the host's."], "on DD-RSH-CAM": ["Our DFT code then relaxed the perfect cell and twelve of the defect's structures in DD-RSH-CAM, on the same lattice. The perfect cell's atoms hardly moved. The valence-band top is the perfect cell's highest level, moved by DD-RSH-CAM's step from its k-point to the true top, and the gap of 4.1 eV is DD-RSH-CAM's by our DFT code. DD-RSH-CAM's share of exact exchange falls from 100% at short range to 18% at long range, which is the inverse of the crystal's electronic permittivity, and is half way between at 0.4 Å.", "At each structure's end our DFT code searched for a lower electronic state, with the net spin free. The atoms were held in that search, so it can miss a state that is lower only once they have moved. For the states that count it found none more than 0.03 eV lower.", "Last, this hybrid relaxed the defect straight from each supplied structure. At +5, +4 and +3 that gave the state that counts, whose gain on relaxing is from there.", "With r²SCAN, VASP also relaxed the states that are stable or nearly so in a larger supercell, of 128 atoms whose images lie 15.2 Å apart, and corrected them likewise. That changed their energies by −0.16 eV at +5, −0.01 eV at +4, 0.00 eV at +3, −0.07 eV at +2, −0.15 eV at +1, −0.03 eV at 0 and −0.12 eV at −1. DD-RSH-CAM wasn't run in that cell, and its energies at those charges are given the same changes. A still larger cell might move a level by up to as much again, either way. Any other charge takes the change of the nearest one that was repeated.", "As the Fermi level rises through the gap, the defect's charge goes from +5 to +4, then +3, then +2, then +1, then −1. (+5/+4) lies 0.20 eV above the valence-band top and 3.90 eV below the conduction-band bottom. (+4/+3) lies 0.79 eV above the valence-band top and 3.31 eV below the conduction-band bottom. (+3/+2) lies 1.17 eV above the valence-band top and 2.92 eV below the conduction-band bottom. (+2/+1) lies 2.91 eV above the valence-band top and 1.18 eV below the conduction-band bottom. (+1/−1) lies 3.77 eV above the valence-band top and 0.32 eV below the conduction-band bottom. It takes more than one electron at once (negative U), and there the charge 0 lies 0.21 eV higher.", "That puts (+5/+4) 3.36 eV, (+4/+3) 2.81 eV, (+3/+2) 2.41 eV, (+2/+1) 1.16 eV and (+1/−1) 0.40 eV below HSE06's conduction-band bottom.", "At a charge of +3, with two unpaired electrons and 70% of the atoms' spin on one Ta, it has 4 S at 2.36 to 2.43 Å, and one Zn atom has moved 2.8 Å away from it. At a charge of +4, with one unpaired electron and 70% of the atoms' spin on one Ta, it has 4 S at 2.31 to 2.37 Å, and one Zn atom has moved 2.8 Å away from it. At a charge of +2, with three unpaired electrons and 63% of the atoms' spin on one Ta, it has 6 S at 2.63 Å and 4 Zn at 2.66 Å. At a charge of +5, it has 4 S at 2.27 to 2.31 Å, and one Zn atom has moved 2.8 Å away from it. At a charge of +1, with two unpaired electrons and 65% of the atoms' spin on one Ta, it has 4 Zn at 2.49 to 2.72 Å and 6 S at 2.64 to 2.69 Å.", "The defect's own relaxation in DD-RSH-CAM gained 0.02 eV at +5, 0.03 eV at +4, 0.02 eV at +3, 0.07 eV at +2, 0.09 eV at +1, 0.06 eV at 0 and 0.07 eV at −1.", "At a charge of +1 the defect can capture a hole from the valence-band top, which frees 2.91 eV. The atoms then move, by 3.0 amu^½ Å in mass-weighted distance, and give 0.53 eV to phonons, so the emission peaks at 2.38 eV. Of that relaxation, 0.15 eV is the correction for the cell's size, mostly for the ions' polarisation beyond it. The motion and its forces are only those within the cell. By the forces that set off that motion, the phonons' mean energy is 27 meV, and so the Huang–Rhys factor is 19. That makes the band 0.28 eV wide at half its height in the cold, and 0.41 eV at 300 K. The two states' parabolas cross 2.7 eV up, which is the classical barrier to capture without light. Any error in DD-RSH-CAM's gap passes into these energies. Stiff modes rule the phonons' mean energy, so the Huang–Rhys factor is a lower bound. This isn't the light of a transition within Ta's own d or f shells, which wasn't calculated. This hybrid's light, as it's calculated here, wasn't checked against measurement.", "Where Ta has a partly filled d or f shell, its levels are less sure, since its starting structures and spins come mostly from semilocal functionals, and a hybrid too can misplace such a shell. That near the valence-band top, and at so high a charge, (+5/+4) may not lie in the gap at all, given the error of the correction for the cell's size. At a charge of +5 the correction for the cell's size is 5.2 eV. It takes the charge as a point, and hasn't been tested here at so high a charge, so what rests on that state is less sure than usual. The study stops at a charge of −1, though the defect may have room for more electrons. So a level may be missing where the Fermi level is high.", "At a charge of +5, +4 and +3 it has in effect taken one Zn's site in the first supercell, so the atom without a site is the host's."]}, "run_times": ["HSE06 single point, with a search for lower states, in our DFT code, 2 runs (54 to 55 atoms): 116 to 197 s each on 8 vCPUs (AMD EPYC).", "HSE06 relaxation, with a search for lower states, in our DFT code, 10 runs (54 to 55 atoms): 53 to 954 s each on 8 vCPUs (AMD EPYC, Intel Xeon).", "HSE06 band edges of the host in our DFT code (2 atoms): 4 s on 16 vCPUs (AMD EPYC).", "DD-RSH-CAM single point, with a search for lower states, in our DFT code, 2 runs (54 to 55 atoms): 165 to 247 s each on 8 vCPUs (AMD EPYC).", "DD-RSH-CAM relaxation, with a search for lower states, in our DFT code, 10 runs (54 to 55 atoms): 70 to 2,017 s each on 8 vCPUs (AMD EPYC, Intel Xeon).", "DD-RSH-CAM band edges of the host in our DFT code (2 atoms): 7 s on 16 vCPUs (AMD EPYC).", "HSE06 relaxation, with a search for lower states, in our DFT code, 3 runs (55 atoms): 13 to 19 s each on one H100.", "DD-RSH-CAM relaxation, with a search for lower states, in our DFT code, 3 runs (55 atoms): 23 to 30 s each on one H100.", "HSE06 single point of a reference in our DFT code (1 atoms): 13 s on 8 vCPUs (AMD EPYC).", "r²SCAN single point, with a search for lower states, in our DFT code, 7 runs (54 to 55 atoms): 36 to 140 s each on 8 vCPUs (AMD EPYC, AMD EPYC 9755, Intel Xeon).", "r²SCAN single point of a reference in our DFT code (1 atoms): 5 s on 8 vCPUs (Intel Xeon).", "G₀W₀ of the host in our DFT code (2 atoms): 7 s on 16 vCPUs (AMD EPYC).", "G₀W₀ of a doped supercell in our DFT code (55 atoms): 68 s on 16 vCPUs (Intel Xeon)."]}